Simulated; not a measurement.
{"formula": "Ag2ScInO4", "space_group": "P-3m1", "property": "point defect", "of": {"defect": "Ag on In's site"}, "method": {"name": "HSE06 supercell at one k-point, with the atoms held where r²SCAN left them after a search in PBEsol, and corrected for its size", "program": "VASP 6.6.1, with our DFT code for the band gap and the permittivities, and pydefect 0.10.1 for the correction"}, "notes": ["Charges from +2 to −4 were calculated, in a supercell of 72 atoms whose images lie 9.7 Å apart. There, at one mean-value k-point, away from Γ, VASP relaxed 20 defect structures with PBEsol, and then, with r²SCAN, the best at each charge that the defect held. A relaxation stops, often at its first step in the second functional, once it is predicted to gain under 4 meV more in the first or 8 meV in the second, and that gain is counted. One that runs out of steps may have up to 50 meV left. The size correction (after Kumagai and Oba) uses a static permittivity of 7.9 to 11.8 by axis.", "VASP then ran HSE06 on five of the defect's structures and on the perfect cell, with the atoms held. Those are the states that were stable in r²SCAN or might become so, with any other spin that lay lowest in PBEsol but that neither of the two could hold, and the hybrid hasn't tested any other charge. The valence-band top is the perfect cell's highest level, moved by r²SCAN's step from its k-point to the true top, and the gap of 2.2 eV is HSE06's by our DFT code.", "Where Ag has a partly filled d or f shell, its levels are less sure, since its structures and spins come from semilocal functionals, and a hybrid too can misplace such a shell.", "Each charge's spin was chosen at a k-point that splits degenerate levels, and in PBEsol unless another came close there, so a higher one may be the true one. Only the nearest neighbours are listed, so longer bonds may be left out.", "The remaining notes are on the crystal's structure and ground state.", "r²SCAN puts Cu's and Ag's filled d levels too high, so such a compound's gap is typically 0.8 to 1.5 eV too narrow, and can close."], "caution": "Some of these results are doubtful; see the notes after them.", "structure": {"cell": {"a": 3.243, "c": 12.524}, "sites": [["Ag", "2d", "1/3", "2/3", 0.246], ["Sc", "1a", 0, 0, 0], ["In", "1b", 0, 0, 0.5], ["O", "2d", "1/3", "2/3", 0.0805], ["O", "2d", "1/3", "2/3", 0.4126]], "relaxed_in": "r²SCAN", "starting_structure": "a calculated one from the Open Quantum Materials Database"}, "values": {"host_band_gap_eV": 2.18, "stable_charges": [1, 0, -1], "transition_levels": [{"charges": "+1/0", "above_valence_band_eV": 0.03, "below_conduction_band_eV": 2.15}, {"charges": "0/-1", "above_valence_band_eV": 1.14, "below_conduction_band_eV": 1.04}]}, "ground_state": {"method": "r²SCAN", "program": "our DFT code", "energy_above_hull_meV_per_atom": 3, "magnetic_order": "none"}, "notes_on_the_results": {"notes": ["As the Fermi level rises through the gap, the defect's charge goes from +1 to 0, then −1. (+1/0) lies 0.03 eV above the valence-band top and 2.15 eV below the conduction-band bottom. (0/−1) lies 1.14 eV above the valence-band top and 1.04 eV below the conduction-band bottom.", "Counting from the valence-band top, the study from r²SCAN's energies, in the same gap, has (+2/+1) at 0.26 eV; (+1/0) at 0.56 eV; (0/−1) at 1.42 eV. Not all of that study's levels are settled.", "At a charge of −1, with one unpaired electron and 48% of the atoms' spin on one Ag, it has 6 O at 2.18 to 2.43 Å, where In had 6 O at 2.17 Å. At a charge of 0, with two unpaired electrons and 36% of the atoms' spin on one Ag, it has 6 O at 2.19 Å, where In had 6 O at 2.17 Å. At a charge of +1, with one unpaired electron and 69% of the atoms' spin on one Ag and two O, it has 6 O at 2.08 to 2.24 Å, where In had 6 O at 2.17 Å.", "The level (+1/0) lies so near the valence-band top that the charge +1 may not be stable."], "on_the_method": {"known_error": "This sort of defect wasn't checked systematically, but donors' levels deeper than 0.1 eV were 0.3 eV from measured ones on average, and anion vacancies' 0.5 eV."}}, "run_times": {"this_property": ["Our DFT code, r²SCAN single point (8 atoms, 98 k-points): 7 s on 4 vCPUs (Intel Xeon).", "Our DFT code, HSE06 single point with band energies (8 atoms, 225 k-points, bands at 2 k-points): 63 s on 16 vCPUs (AMD EPYC).", "Our DFT code, r²SCAN single point with band energies (8 atoms, 225 k-points, bands at 4 k-points): 7 s on 4 vCPUs (Intel Xeon).", "Our DFT code, r²SCAN DFPT Γ-point phonons, permittivity and Born charges with their ground state (8 atoms, 225 k-points, further k-points of its own for the field's response): 25 s on 16 vCPUs (AMD EPYC).", "pydefect, finite-size charge corrections, 24 runs: 2 to 4 s each on 4 vCPUs, summing to 55 s.", "Its runs, timed or not, include those on the perfect crystal, and the semilocal search for the defect's structures."]}}